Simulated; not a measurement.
{"fragment": "cyclo[C(CHCO)CHCHCHCH]", "formula": "C7H5O", "face": "Rh(100)", "about": "Part of a network of reactions for the thermal atomic layer deposition of Rh on itself. The slab was cut from the crystal at rev-vdW-DF2's lattice (a = 3.811 Å), and is 7.6 Å thick, with its lowest 60% of atoms held. In rev-vdW-DF2 its surface energy is 14% above that of the lowest face that was tried, (111). In rev-vdW-DF2's tests of this slab with Cl, CO and an adatom, a finer k-mesh than the energies' moved an energy of adsorption by up to 0.01 eV (0.6%), a wider cell (where the site was the same) by 0.007 eV (0.4%), and more held layers by 0.02 eV (1.1%), where the percentages are of those energies' mean size.", "method": "Plane-wave PAW DFT. rev-vdW-DF2 made the structures and vibrations, from starts that learned potentials proposed, and r²SCAN+rVV10, optB88-vdW and RPBE are single points on those structures. optB88-vdW is close kin to rev-vdW-DF2, so their agreement shows little, and RPBE has no dispersion, so it binds large fragments too weakly. A star marks what is adsorbed. Each fragment is alone in its cell on a clean face, where a film that grows is crowded and rough. Energies are electronic, with no zero-point energy unless they say so. The slab is Rh80, with its lowest 48 atoms held, in a cell of 1.16 nm² by 22.5 Å, with a dipole correction. Its k-mesh is 2×2 shifted for structures and 3×3 for energies, which are extrapolated from a Gaussian smearing of 0.2 eV. Each energy had a search for lower electronic states. rev-vdW-DF2's also tested for a magnet, and the other methods have spin only where it found one. Free molecules and solids were relaxed in rev-vdW-DF2 too, in cells and meshes of their own, and each method has one cutoff for them and the slab. Atoms count as bonded within 1.22 times the sum of their covalent radii plus 0.1 Å, and hollows of different stacking aren't told apart. Wavenumbers are with the slab held still, so by the reduced mass the stretch of a bond to one of its atoms is too low, by up to about half where that atom is much the lighter.", "search": "The learned potential PET-MAD relaxed 112 starts, which were made by docking it at random sites. It then tried 96 changes to the lowest. Another learned potential relaxed 144 more starts. DFT relaxed 5 of the proposed structures.", "known_errors": ["Against 9 binding energies of H, O and small molecules on Ru, Rh and Ir, derived from measurements, the mean absolute error was 0.33 eV (29% of the mean size) in rev-vdW-DF2, 0.49 (43%) in r²SCAN+rVV10, 0.33 (29%) in optB88-vdW and 0.29 (25%) in RPBE. In rev-vdW-DF2, all of them were too strong. RPBE's error is mostly that of NH₃ and two alkanes, which it binds too weakly or not at all. In rev-vdW-DF2, 7 differences between them of over 0.2 eV (0.61 on average) were 25% off, and 100% had the right sign. So rev-vdW-DF2 missed our pass mark (0.2 eV and 25%, with differences under 50% off and 85% right in sign). Trends between faces are barely tested. No measured case had a halogen, a precursor or a large ligand, or was on Mo or a compound.", "A random 75 early fragments were searched again, about three times as hard and from another seed. In rev-vdW-DF2 that found a state over 0.1 eV lower (3% of a mean formation energy) in 6 of them, by at most 0.8 eV. The larger ones among them had had about 50 to 65 starts on PET-MAD, where later ones have 112."], "first_starts_that_became_something_else_on_PET-MAD": {"cyclo[C(CCO)CHCHCHCH]* + H*": 5, "cyclo[C(CHCO)CCHCHCH]* + H*": 4, "cyclo[C(CHCO)CHCCHCH]* + H*": 2, "[O][C]1[CH][C]2[CH][CH][CH][CH]12*": 2, "others": 2}, "formation_energy_eV": {"reaction": "H2O(g) + 7 CH4(g) → cyclo[C(CHCO)CHCHCHCH]* + 12.5 H2(g)", "rev-vdW-DF2": 5.72, "r²SCAN+rVV10": 6.37, "optB88-vdW": 5.82, "RPBE": 8.73, "range": "3.01 eV, 45% of their mean size (0.65 eV without RPBE)", "signs": "agree"}, "in_rev-vdW-DF2": {"bonded": "O to 2 Rh; C to 2 Rh; C to 1 Rh (×6)", "bonds_to_the_slab_Å": {"O1–Rh(s)": [2.3, 2.37], "C2–Rh(s)": [1.98, 2.12], "C3–Rh(s)": [2.19], "C5–Rh(s)": [2.28], "C6–Rh(s)": [2.13], "C8–Rh(s)": [2.22], "C10–Rh(s)": [2.29], "C12–Rh(s)": [2.07]}, "own_bonds_Å": {"O1–C2": 1.32, "C2–C3": 1.46, "C3–C5": 1.48, "C5–C6": 1.46, "C6–C8": 1.47, "C8–C10": 1.48, "C5–C12": 1.48, "C10–C12": 1.48}, "bader_charge_e": -0.71, "bader_charges_e": {"O1": -1.0, "C2": 0.47, "C3": -0.07, "C5": -0.06, "C6": -0.09, "C8": -0.09, "C10": -0.11, "C12": -0.09}, "work_function_eV": {"clean": 5.37, "with_it": 4.68}, "d_band_centre_of_the_bonded_atoms_when_clean_eV": -1.69, "largest_move_of_a_slab_atom_Å": 0.14, "wavenumbers_cm-1": "99 128 171 191 289 295 348 394 399 429 470 546 568 608 669 715 719 768 787 811 848 880 915 943 1000 1022 1117 1141 1175 1236 1242 1264 1300 1351 3004 3008 3019 3037 3069", "poses_and_their_eV_above_it_on_the_structures_mesh": [["O to 2 Rh; C to 2 Rh; C to 1 Rh (×6)", 0.0], ["O to 1 Rh; C to 1 Rh (×7)", 0.07], ["C to 1 Rh (×7)", 0.16]], "structure_Å": "O1 0.00 0.00 1.74; C2 -0.06 1.29 1.46; C3 0.76 2.34 2.06; H4 1.52 2.03 2.79; C5 0.46 3.79 2.00; C6 1.45 4.84 2.12; H7 2.46 4.70 2.53; C8 0.79 6.16 2.06; H9 1.17 7.00 2.65; C10 -0.66 5.91 2.00; H11 -1.35 6.54 2.58; C12 -0.87 4.44 1.98; H13 -1.71 3.98 2.50; Rh(s) -1.31 -0.95 0.09; Rh(s) 1.41 -0.94 0.08; Rh(s) -1.35 1.73 0.02; Rh(s) 1.47 1.77 0.07; Rh(s) 1.45 4.40 0.04; Rh(s) 1.38 7.05 0.11; Rh(s) -1.28 7.04 0.11; Rh(s) -1.33 4.40 -0.04"}, "run_times": ["a search for a fragment's poses with the learned potential PET-MAD (93 atoms): 899 s on 16 vCPUs (AMD EPYC).", "relaxations with a learned potential, and not DFT (93 atoms): 19 s on one shared H100.", "rev-vdW-DF2 relaxation of a slab, 6 runs (80 to 93 atoms): 67 to 328 s each on 16 vCPUs (AMD EPYC, Intel Xeon).", "rev-vdW-DF2 single point on a slab, with a search for lower electronic states, 4 runs (80 to 93 atoms): 26 to 1,516 s each on 16 vCPUs (AMD EPYC, Intel Xeon).", "r²SCAN+rVV10 single point on a slab, with a search for lower electronic states, 2 runs (80 to 93 atoms): 309 to 626 s each on 16 vCPUs (Intel Xeon).", "optB88-vdW single point on a slab, with a search for lower electronic states, 2 runs (80 to 93 atoms): 85 to 98 s each on 16 vCPUs (AMD EPYC, Intel Xeon).", "RPBE single point on a slab, with a search for lower electronic states, 2 runs (80 to 93 atoms): 41 to 114 s each on 16 vCPUs (Intel Xeon).", "rev-vdW-DF2 force constants of an adsorbate by finite differences in the DFT code, 3 runs (93 atoms): 453 to 3,091 s each on 16 vCPUs (AMD EPYC, Intel Xeon)."]}